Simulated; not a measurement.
{"formula": "CaTi2F10", "space_group": "C2", "property": "Pockels effect", "method": {"name": "r²SCAN perturbation theory for χ⁽²⁾, the Raman tensors, the Born charges and the vibrations at Γ, in a clamped cell at 0 K and at low optical frequency", "program": "The DFT code, with our own scripts for combining those by Veithen, Gonze and Ghosez's formula", "known_error": "In our tests of χ⁽²⁾, from which the electrons' part follows, on 17 crystals with gaps over 1.5 eV in r²SCAN, a main entry was typically 15% from the one measured with infrared light and at worst 3 times it, in NaNO₂, and small entries were far rougher."}, "notes": ["The electrons' response keeps r²SCAN's own gap, which is about 4.9 eV on its k-mesh, though a mesh can miss the band edges. The electrons' part of r doesn't rest on the vibrations, and is given for its own best directions.", "Here x lies along a, and z is normal to a and b.", "The remaining notes are on the crystal's structure and ground state.", "The gap of a halide in r²SCAN is typically 25 to 35% too narrow, by our tests."], "values": {"largest_r_pm_per_V": null, "largest_n3r_pm_per_V": null, "largest_n3r_over_the_permittivity_along_the_field_pm_per_V": null, "largest_electrons_part_pm_per_V": 0.17, "refractive_indices_for_light_polarised": {"at θ = 32° from z and φ = 180° from x": 1.471, "along b": 1.479, "at θ = 58° from z and φ = 0° from x": 1.481}}, "structure": {"cell": {"a": 9.067, "b": 6.547, "c": 7.738, "beta": 117.09}, "sites": [["Ca", "2a", 0, 0, 0], ["Ti", "4c", 0.0096, 0.4609, 0.258], ["F", "2a", 0, 0.3993, 0], ["F", "2b", 0, 0.5029, 0.5], ["F", "4c", 0.0189, 0.7309, 0.1954], ["F", "4c", 0.0181, 0.181, 0.7515], ["F", "4c", 0.2275, 0.44, 0.3844], ["F", "4c", 0.2238, 0.4902, 0.862]], "relaxed_in": "r²SCAN", "starting_structure": "a calculated one from the Materials Project"}, "ground_state": {"method": "r²SCAN", "program": "dft", "energy_above_hull_meV_per_atom": 38, "magnetic_order": "none"}, "notes_on_the_results": {"notes": ["No r is given. A polar vibration, at 7i cm⁻¹, is too near zero to tell whether the crystal would distort, since for such a vibration a real frequency under 29 cm⁻¹ can't be told from an imaginary one. That vibration's kinetic energy is 100% F.", "The remaining notes are on the crystal's structure and ground state.", "The crystal lies 38 meV per atom above another structure of this formula, one from our own calculations in space group Pban."]}, "run_times": {"this_property": ["r²SCAN DFPT Raman tensors and χ⁽²⁾ with their ground state (13 atoms, 18 k-points, 48-point k-mesh for the density and further k-points of its own for the field's response): 48 s on 16 vCPUs (Intel Xeon).", "r²SCAN DFPT Γ-point phonons, permittivity and Born charges with their ground state (13 atoms, 48 k-points, further k-points of its own for the field's response): 32 s on 16 vCPUs (Intel Xeon).", "Together these used 21 vCPU-minutes."]}}